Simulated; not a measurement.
{"series": "Crystals in P6_3/mmc with 4 Zr and 2+6 X in the primitive cell: Hall coefficients", "what_changes": "the element X, and at times its site or the structure's type", "about": "These values are gathered from the members' own records, and the series may have further members that aren't given here. A pair of members is compared in the methods that have both. The methods disagree on it if two put it in opposite orders, each by more than any stated margin, and it's otherwise too close to tell if one is within that margin. Signs are counted likewise. A percentage is null where the mean size is within the margin. Agreement between methods doesn't show that they're right.", "quantities": [{"quantity": "the mean weak-field Hall coefficient at 295 K, for equal mean free paths, in 1e-10 m³/C", "methods_and_checks": ["Plane-wave PAW DFT, on perfect crystals at zero pressure, some of which may really be disordered, or stable only at another pressure or temperature. The main method is r²SCAN. Every method takes the main one's 0 K lattice. The transport is semiclassical, and the scattering isn't calculated: all states are assumed to have equal paths. The mean is a third of the Hall tensor's trace, and is negative for electrons. Our Hall coefficients missed their lab check, which was fixed beforehand for equal paths. In 15 nonmagnetic compounds at room temperature, two of them silicides and none an aluminide, the main method's differed from the measured ones by a median 59%, with one sign wrong, and 5 of 14 elements' signs were wrong too. For equal times the compounds' differed by 57%, with no sign wrong. With the phonons' own scattering they differed by 39%, with no sign wrong, in the 14 that gave a value. Most of the measurements are of films or were read off figures, and three doubtful ones were left out. Other studies of three of our worst misses, which we looked for only afterwards, differ from those used by up to tenfold and lie nearer to ours, so these figures may overstate our errors up to twofold."], "members": [{"member": "ZrRu2 (P6_3/mmc)", "note": "In HSE06 the program warned of a possible lower state, with a gap or unpaired spins, though true metals can get that warning too. None was searched for. The mean Hall coefficient's sign depends on the scattering: r²SCAN's for equal paths is the opposite of that for equal times, and so may be wrong. In r²SCAN its bands' parts of the mean Hall coefficient for equal paths nearly cancel, so unequal scattering could change even its sign. In r²SCAN the Hall tensor's terms change sharply with energy, which our row of energies may not resolve, so at 295 K it may be 10% off or more.", "r²SCAN": 0.426, "PBEsol": 0.522, "LAK": 0.338, "HSE06": 0.502, "r²SCAN with spin–orbit coupling": -0.211}, {"member": "ZrRe2 (P6_3/mmc)", "note": "In HSE06 the program warned of a possible lower state, with a gap or unpaired spins, though true metals can get that warning too. None was searched for. In r²SCAN its bands' parts of the mean Hall coefficient for equal paths nearly cancel, so unequal scattering could change even its sign.", "r²SCAN": 0.652, "PBEsol": 0.663, "LAK": 0.586, "HSE06": 0.63, "r²SCAN with spin–orbit coupling": -0.52}, {"member": "ZrOs2 (P6_3/mmc)", "note": "In HSE06 the program warned of a possible lower state, with a gap or unpaired spins, though true metals can get that warning too. None was searched for. In r²SCAN its bands' parts of the mean Hall coefficient for equal paths nearly cancel, so unequal scattering could change even its sign. In r²SCAN with spin–orbit coupling the Hall tensor's terms change sharply with energy, which our row of energies may not resolve, so at 295 K it may be 10% off or more.", "r²SCAN": -1.18, "PBEsol": -1.02, "LAK": -1.19, "HSE06": -1.62, "r²SCAN with spin–orbit coupling": -1.88}], "agreement": {"margin": 0.05, "all methods": {"on_each_member's_sign": {"agree": 1, "disagree": 2}, "on_each_pair's_order": {"agree": 2, "disagree": 1}}, "PBEsol against r²SCAN": {"on_each_member's_sign": {"agree": 3, "disagree": 0}, "on_each_pair's_order": {"agree": 3, "disagree": 0}, "mean_difference": 0.089, "mean_absolute_difference_as_percent_of_the_mean_size": 11.8, "mean_absolute_difference_in_changes_between_members_as_percent_of_their_mean_size": 8.1}, "LAK against r²SCAN": {"on_each_member's_sign": {"agree": 3, "disagree": 0}, "on_each_pair's_order": {"agree": 3, "disagree": 0}, "mean_difference": -0.0547, "mean_absolute_difference_as_percent_of_the_mean_size": 7.3, "mean_absolute_difference_in_changes_between_members_as_percent_of_their_mean_size": 4.3}, "HSE06 against r²SCAN": {"on_each_member's_sign": {"agree": 3, "disagree": 0}, "on_each_pair's_order": {"agree": 3, "disagree": 0}, "mean_difference": -0.129, "mean_absolute_difference_as_percent_of_the_mean_size": 23.8, "mean_absolute_difference_in_changes_between_members_as_percent_of_their_mean_size": 28.2}, "r²SCAN with spin–orbit coupling against r²SCAN": {"on_each_member's_sign": {"agree": 1, "disagree": 2}, "on_each_pair's_order": {"agree": 2, "disagree": 1}, "mean_difference": -0.836, "mean_absolute_difference_as_percent_of_the_mean_size": 111.1, "mean_absolute_difference_in_changes_between_members_as_percent_of_their_mean_size": 29.2}}}, {"quantity": "the mean weak-field Hall coefficient at 295 K, for equal relaxation times, in 1e-10 m³/C", "methods_and_checks": ["Plane-wave PAW DFT, on perfect crystals at zero pressure, some of which may really be disordered, or stable only at another pressure or temperature. The main method is r²SCAN. Every method takes the main one's 0 K lattice. The transport is semiclassical, and the scattering isn't calculated: all states are assumed to have equal times. The mean is a third of the Hall tensor's trace, and is negative for electrons. Our Hall coefficients missed their lab check, which was fixed beforehand for equal paths. In 15 nonmagnetic compounds at room temperature, two of them silicides and none an aluminide, the main method's differed from the measured ones by a median 59%, with one sign wrong, and 5 of 14 elements' signs were wrong too. For equal times the compounds' differed by 57%, with no sign wrong. With the phonons' own scattering they differed by 39%, with no sign wrong, in the 14 that gave a value. Most of the measurements are of films or were read off figures, and three doubtful ones were left out. Other studies of three of our worst misses, which we looked for only afterwards, differ from those used by up to tenfold and lie nearer to ours, so these figures may overstate our errors up to twofold."], "members": [{"member": "ZrRu2 (P6_3/mmc)", "note": "In HSE06 the program warned of a possible lower state, with a gap or unpaired spins, though true metals can get that warning too. None was searched for. The mean Hall coefficient's sign depends on the scattering: r²SCAN's for equal paths is the opposite of that for equal times, and so may be wrong. In r²SCAN its bands' parts of the mean Hall coefficient for equal paths nearly cancel, so unequal scattering could change even its sign. In r²SCAN the Hall tensor's terms change sharply with energy, which our row of energies may not resolve, so at 295 K it may be 10% off or more.", "r²SCAN": -0.605, "PBEsol": -0.374, "LAK": -0.929, "HSE06": -0.92, "r²SCAN with spin–orbit coupling": -1.54}, {"member": "ZrRe2 (P6_3/mmc)", "note": "In HSE06 the program warned of a possible lower state, with a gap or unpaired spins, though true metals can get that warning too. None was searched for. In r²SCAN its bands' parts of the mean Hall coefficient for equal paths nearly cancel, so unequal scattering could change even its sign.", "r²SCAN": 0.538, "PBEsol": 0.429, "LAK": 0.653, "HSE06": 0.935, "r²SCAN with spin–orbit coupling": 0.029}, {"member": "ZrOs2 (P6_3/mmc)", "note": "In HSE06 the program warned of a possible lower state, with a gap or unpaired spins, though true metals can get that warning too. None was searched for. In r²SCAN its bands' parts of the mean Hall coefficient for equal paths nearly cancel, so unequal scattering could change even its sign. In r²SCAN with spin–orbit coupling the Hall tensor's terms change sharply with energy, which our row of energies may not resolve, so at 295 K it may be 10% off or more.", "r²SCAN": -0.593, "PBEsol": -0.38, "LAK": 0.133, "HSE06": 0.179, "r²SCAN with spin–orbit coupling": -0.812}], "agreement": {"margin": 0.05, "all methods": {"on_each_member's_sign": {"agree": 1, "disagree": 1, "too_close_to_tell": 1}, "on_each_pair's_order": {"agree": 2, "disagree": 0, "too_close_to_tell": 1}}, "PBEsol against r²SCAN": {"on_each_member's_sign": {"agree": 3, "disagree": 0}, "on_each_pair's_order": {"agree": 2, "disagree": 0, "too_close_to_tell": 1}, "mean_difference": 0.112, "mean_absolute_difference_as_percent_of_the_mean_size": 31.9, "mean_absolute_difference_in_changes_between_members_as_percent_of_their_mean_size": 29.7}, "LAK against r²SCAN": {"on_each_member's_sign": {"agree": 2, "disagree": 1}, "on_each_pair's_order": {"agree": 2, "disagree": 0, "too_close_to_tell": 1}, "mean_difference": 0.172, "mean_absolute_difference_as_percent_of_the_mean_size": 67.1, "mean_absolute_difference_in_changes_between_members_as_percent_of_their_mean_size": 91.9}, "HSE06 against r²SCAN": {"on_each_member's_sign": {"agree": 2, "disagree": 1}, "on_each_pair's_order": {"agree": 2, "disagree": 0, "too_close_to_tell": 1}, "mean_difference": 0.285, "mean_absolute_difference_as_percent_of_the_mean_size": 85.5, "mean_absolute_difference_in_changes_between_members_as_percent_of_their_mean_size": 95.1}, "r²SCAN with spin–orbit coupling against r²SCAN": {"on_each_member's_sign": {"agree": 2, "disagree": 0, "too_close_to_tell": 1}, "on_each_pair's_order": {"agree": 2, "disagree": 0, "too_close_to_tell": 1}, "mean_difference": -0.554, "mean_absolute_difference_as_percent_of_the_mean_size": 95.8, "mean_absolute_difference_in_changes_between_members_as_percent_of_their_mean_size": 62.6}}}, {"quantity": "the transverse magnetoresistance at 295 K, in 10 T and for a path of 10 nm, in %", "methods_and_checks": ["Plane-wave PAW DFT, on perfect crystals at zero pressure, some of which may really be disordered, or stable only at another pressure or temperature. The main method is r²SCAN. Every method takes the main one's 0 K lattice. The transport is semiclassical, and the scattering isn't calculated: all states are assumed to have equal paths. It's a mean over three axes at right angles, and has no lab check."], "members": [{"member": "ZrRu2 (P6_3/mmc)", "note": "In HSE06 the program warned of a possible lower state, with a gap or unpaired spins, though true metals can get that warning too. None was searched for.", "r²SCAN": 4.1, "PBEsol": 4.3, "LAK": 3.8, "HSE06": 2.6, "r²SCAN with spin–orbit coupling": 3.0}, {"member": "ZrRe2 (P6_3/mmc)", "note": "In HSE06 the program warned of a possible lower state, with a gap or unpaired spins, though true metals can get that warning too. None was searched for.", "r²SCAN": 0.95, "PBEsol": 1.1, "LAK": 0.94, "HSE06": 0.96, "r²SCAN with spin–orbit coupling": 1.1}, {"member": "ZrOs2 (P6_3/mmc)", "note": "In HSE06 the program warned of a possible lower state, with a gap or unpaired spins, though true metals can get that warning too. None was searched for.", "r²SCAN": 2.7, "PBEsol": 2.8, "LAK": 2.4, "HSE06": 2.5, "r²SCAN with spin–orbit coupling": 2.1}], "agreement": {"margin": 0.01, "all methods": {"on_each_member's_sign": {"agree": 3, "disagree": 0}, "on_each_pair's_order": {"agree": 3, "disagree": 0}}, "PBEsol against r²SCAN": {"on_each_member's_sign": {"agree": 3, "disagree": 0}, "on_each_pair's_order": {"agree": 3, "disagree": 0}, "mean_difference": 0.15, "mean_absolute_difference_as_percent_of_the_mean_size": 5.8, "mean_absolute_difference_in_changes_between_members_as_percent_of_their_mean_size": 3.2}, "LAK against r²SCAN": {"on_each_member's_sign": {"agree": 3, "disagree": 0}, "on_each_pair's_order": {"agree": 3, "disagree": 0}, "mean_difference": -0.203, "mean_absolute_difference_as_percent_of_the_mean_size": 7.9, "mean_absolute_difference_in_changes_between_members_as_percent_of_their_mean_size": 9.2}, "HSE06 against r²SCAN": {"on_each_member's_sign": {"agree": 3, "disagree": 0}, "on_each_pair's_order": {"agree": 3, "disagree": 0}, "mean_difference": -0.563, "mean_absolute_difference_as_percent_of_the_mean_size": 22.1, "mean_absolute_difference_in_changes_between_members_as_percent_of_their_mean_size": 47.9}, "r²SCAN with spin–orbit coupling against r²SCAN": {"on_each_member's_sign": {"agree": 3, "disagree": 0}, "on_each_pair's_order": {"agree": 3, "disagree": 0}, "mean_difference": -0.517, "mean_absolute_difference_as_percent_of_the_mean_size": 23.9, "mean_absolute_difference_in_changes_between_members_as_percent_of_their_mean_size": 39.7}}}]}